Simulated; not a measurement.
{"formula": "CuGa5Te8", "space_group": "C2", "property": "electronic permittivity and Born charges", "method": {"name": "HSE06 perturbation theory, with the ions held, on the structure from r²SCAN+rVV10", "program": "dft", "known_error": "In our tests of HSE06 on 19 crystals without moments, the electronic permittivity was typically 2% from the measured one, and at worst 35% too low."}, "notes": ["The structure's stability wasn't tested in HSE06.", "The remaining notes are on the crystal's structure and ground state.", "The ground state's two gaps alone don't show whether spin–orbit coupling has inverted the bands.", "r²SCAN+rVV10 puts Cu's and Ag's filled d levels too high, so such a compound's gap is typically 0.6 to 1.1 eV too narrow, and can close.", "With spin–orbit coupling a gap in r²SCAN+rVV10 is usually too narrow, unless the bands are inverted, so it needn't be nearer the real one than the gap without."], "caution": "Some of these results are doubtful; see the notes after them.", "values": {"electronic_permittivity": null, "refractive_index": null, "principal_refractive_indices": null, "birefringence": null, "reflectance_below_the_gap": null, "electronic_polarisability_Å3_per_formula_unit": null, "electronic_permittivity_tensor": null, "born_charges_e": null}, "structure": {"cell": {"a": 8.399, "b": 11.806, "c": 8.395, "beta": 89.92}, "sites": [["Cu", "2a", 0, 0, 0], ["Ga", "2a", 0, 0.4889, 0], ["Ga", "2b", 0, 0.0103, 0.5], ["Ga", "2b", 0, 0.4992, 0.5], ["Ga", "4c", 0.2368, 0.2496, 0.7531], ["Te", "4c", 0.0123, 0.6337, 0.7523], ["Te", "4c", 0.0224, 0.1303, 0.2427], ["Te", "4c", 0.2417, 0.8684, 0.9858], ["Te", "4c", 0.2468, 0.8667, 0.5192]], "relaxed_in": "r²SCAN+rVV10", "starting_structure": "a guess, made by putting other elements into another crystal's structure, and relaxing or resizing it with learned potentials"}, "ground_state": {"method": "r²SCAN+rVV10", "program": "dft", "energy_above_hull_meV_per_atom": 0, "magnetic_order": "none"}, "notes_on_the_results": {"notes": ["The numbers that follow are only as calculated, and are too unsure to count as results. The response to a field didn't converge with the k-points of our usual mesh, and no finer one was run.", "Electronic permittivity ε∞, with the ions held: 8.98 along b, and from 8.90 to 9.08 in the plane of a and c, with a mean of 8.99. Well below the gap and above the vibrations, the mean gives a refractive index of 2.998, and the birefringence is 0.029.", "Born charges in e, as means over directions, with their range over an element's sites: Cu +0.72, Ga +2.54 to +2.62, Te −1.84 to −1.55.", "Where the gap without exact exchange is narrow or closed, as it is here, HSE06's electronic permittivity can be far off.", "Spin–orbit coupling may invert the bands, and these values, which leave it out, could then be far off.", "The remaining notes are on the crystal's structure and ground state.", "An estimate puts this formula's other structure higher. It rests on a stored DFT result in the DFT code's r²SCAN, shifted by a fit to the scale of the DFT code's r²SCAN+rVV10. Only the shift depends on a structure that a learned potential relaxed."]}, "run_times": {"this_property": ["HSE06 single point (14 atoms, 3×3×3 k-mesh): 85 s on 16 vCPUs (Intel Xeon).", "HSE06 DFPT permittivity and Born charges with their ground state (14 atoms, 3×3×3 k-mesh): 22 min on 32 vCPUs (Intel Xeon).", "Together these used 12 vCPU-hours."]}}